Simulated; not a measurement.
{"formula": "ZnS", "space_group": "P6_3mc", "property": "point defect", "of": {"defect": "Li on Zn's site", "site": ["Zn", "2a", 0, 0, 0]}, "method": {"name": "HSE06 supercell at one k-point, with the atoms relaxed from where r²SCAN left them after a search in PBEsol, and corrected for its size", "program": "VASP 6.6.1, with our DFT code for the band gap and the permittivities, and pydefect 0.10.1 for the correction", "known_error": "Only two deep acceptors' levels were checked, which were 0.06 and 0.13 eV deeper than measured; it binds localised holes less deeply than our study in r²SCAN, by up to 2 eV in the widest gaps; those tests had no relaxation in the hybrid."}, "notes": ["This Li has no valence electron left to give once the defect's charge is −1, so at +1 the further holes are on the host's atoms. Only the nearest neighbours are listed, so longer bonds may be left out. An element's sites are numbered in the order in which the structure lists them.", "The remaining notes are on the crystal's structure and ground state.", "The gap in r²SCAN is typically 20 to 30% too narrow, by our tests."], "caution": "Some of these results are doubtful; see the notes after them.", "structure": {"cell": {"a": 3.81, "c": 18.689}, "sites": [["Zn", "2a", 0, 0, 0], ["Zn", "2b", "1/3", "2/3", 0.1668], ["Zn", "2b", "1/3", "2/3", 0.8332], ["S", "2a", 0, 0, 0.1251], ["S", "2b", "1/3", "2/3", 0.2916], ["S", "2b", "1/3", "2/3", 0.9581]], "relaxed_in": "r²SCAN", "starting_structure": "a calculated one from the Materials Project"}, "values": {"host_band_gap_eV": 3.39, "stable_charges": null, "transition_levels": [{"charges": "+1/0", "above_valence_band_eV": null, "below_conduction_band_eV": null}, {"charges": "0/-1", "above_valence_band_eV": null, "below_conduction_band_eV": null}]}, "ground_state": {"method": "r²SCAN", "program": "our DFT code", "energy_above_hull_meV_per_atom": 0, "magnetic_order": "none"}, "notes_on_the_results": {"notes": ["Charges from +1 to −1 were calculated, in a supercell of 84 atoms whose images lie 10.1 Å apart. There, at one mean-value k-point, away from Γ, VASP relaxed 38 defect structures with PBEsol, and then, with r²SCAN, the best at each charge that the defect held. A relaxation stops, often at its first step in the second functional, once it is predicted to gain under 4 meV more in the first or 8 meV in the second, and that gain is counted. One that runs out of steps may have up to 50 meV left. The size correction (after Kumagai and Oba) uses a static permittivity of 8.4 to 8.6 by axis. Each of three sites of Zn had its own search through the charges. The numbers here are for the site Zn1, on which the defect costs least in r²SCAN, to within 0.05 eV, at a charge of 0.", "VASP then relaxed the perfect cell and four of the defect's structures in HSE06, on the same lattice. The perfect cell's atoms hardly moved. The valence-band top is the perfect cell's highest level, moved by r²SCAN's step from its k-point to the true top, and the gap of 3.4 eV is HSE06's by our DFT code.", "With r²SCAN, VASP also ran the states that are stable or nearly so in a larger supercell, of 192 atoms whose images lie 15.2 Å apart, but at a charge of 0, a carrier that was held in the first cell didn't stay localised there. So they all keep the first cell's energies, of which that state's is less sure than usual.", "As the Fermi level rises through the gap, the defect's charge seems to go from +1 to 0, then −1. (+1/0) isn't settled: at a charge of 0, the study in r²SCAN, with self-interaction taken out, traps its hole, and the hybrid binds it less than that study does, and by under 0.6 eV if at all, starting from a structure from that study. The charge of +1 may not be stable at all, since the state at a charge of 0 may lie lower. (0/−1) isn't settled: at a charge of 0, the study in r²SCAN, with self-interaction taken out, traps its hole, and the hybrid binds it less than that study does, and by under 0.6 eV if at all, starting from a structure from that study. Whatever that state's energy, the charges +1 and −1 cross 0.16 eV above the valence-band top and 3.23 eV below the conduction-band bottom, so the acceptor level is at least that deep.", "Counting from the valence-band top, the study from r²SCAN's energies, in the same gap, has (0/−1) at 0.38 eV. That study's energy at a charge of 0 isn't plain r²SCAN's, whose self-interaction tends to spread a carrier. The trapped hole's energy is taken from its orbital, as calculated in the same structure without that carrier. Not all of that study's levels are settled.", "At a charge of −1, it has 4 S at 2.35 Å, where Zn had 4 S at 2.34 Å. At a charge of +1, it has 4 S at 2.21 to 2.36 Å, where Zn had 4 S at 2.34 Å, and lies 0.5 Å off the site, and 2 S atoms have moved 0.9 Å off their sites, and two S have formed a bond of 2.10 Å.", "The defect's own relaxation in HSE06 gained 0.02 eV at +1 and 0.01 eV at −1. With self-interaction taken out, the study in r²SCAN traps a hole 0.38 eV from the valence-band top, at a charge of 0. Methods can differ by half an eV or more on such a carrier, even on one structure.", "The levels on the other sites are only for information, and are from r²SCAN's energies, counted from HSE06's valence-band top. On Zn3 it costs as much in mid-gap, and has (0/−1) at 0.37 eV. On Zn2 it costs 0.01 eV more in mid-gap, and has (0/−1) at 0.39 eV.", "These further numbers aren't settled. A state at a charge of 0 isn't counted, since a carrier is bound less than in r²SCAN with its self-interaction taken out. If it is counted, then by HSE06's own states, at +1, 0 and −1, (+1/0) lies 0.08 eV above the valence-band top, and (0/−1) lies 0.25 eV above the valence-band top.", "No starting structure put a second hole into the first one's distortion, so a state with two may lie lower than any here, which would deepen its level or add one.", "HSE06 often makes so wide a gap too narrow, by a few tenths of an eV or, in the widest, by over 2 eV, so levels may lie further from one edge or both than is given, and one just inside the true gap may be missed.", "Another form of this crystal is 1 meV per atom lower, so this one may be unstable to a distortion that this supercell can't hold."]}, "run_times": {"this_property": ["Our DFT code, r²SCAN single point (12 atoms, 72 k-points): 22 s on 4 vCPUs (Intel Xeon).", "Our DFT code, HSE06 single point (12 atoms, 72 k-points): 31 s on 16 vCPUs (AMD EPYC).", "Our DFT code, r²SCAN single point with band energies (12 atoms, 128 k-points, bands at 4 k-points): 31 s on 4 vCPUs (Intel Xeon).", "Our DFT code, r²SCAN DFPT Γ-point phonons, permittivity and Born charges with their ground state (12 atoms, 98 k-points, further k-points of its own for the field's response): 44 s on 16 vCPUs (AMD EPYC).", "pydefect, finite-size charge corrections, 52 runs: 2 to 6 s each on 4 vCPUs, summing to 2.0 min.", "Its runs, timed or not, include those on the perfect crystal, and the semilocal search for the defect's structures."]}}